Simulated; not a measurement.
{"formula": "K3OsO4(OH)2", "space_group": "P2_1/m", "property": "electric field gradients and quadrupole couplings", "method": {"name": "r²SCAN", "program": "dft", "known_error": "These runs use the DFT code's usual PAW data, as the ground state did."}, "notes": ["The gradients are for atoms at rest. Vzz is the tensor's principal value of largest size. A coupling is the size of eQVzz/h, for the isotope's tabulated quadrupole moment Q (Stone, IAEA, INDC(NDS)-0833, 2021). A site's number counts its element's sites in the structure's order.", "Spin–orbit coupling is left out, which can move the gradients at and beside Os. In our tests it moved some heavy elements' by next to nothing, and Bi's in Bi₂Se₃ by over half.", "We haven't compared a gradient at Os with measurement, so the known error doesn't cover it.", "The gradients are those of the magnetic state, whose order, uneven filling of the orbitals or slight distortion can give a site a gradient or an asymmetry that the structure's symmetry forbids. Where it makes a site's atoms differ, the largest is given. An NQR line leaves out the hyperfine field of that order, which would split it.", "Our tests had no ²H. Where water or a CH₃, NH₃ or NH₄ group turns, a measured coupling is an average, and can be far smaller.", "The gradient at Os depends on how its open d shell is filled, which spin–orbit coupling, left out here, can change. In our tests on four salts of Fe with nearly degenerate d orbitals, the splittings were mostly 1.6 to 3 times too large.", "The remaining notes are on the crystal's structure and ground state.", "The magnetic orders were compared without spin–orbit coupling, which is strong on Os, and can change which is lowest.", "r²SCAN can choose the wrong magnetic order, or give one to a crystal that really has none."], "caution": "Some of these results are doubtful; see the notes after them.", "values": {"sites": {"K1": {"Vzz_1e21_V_per_m2": -1.63, "asymmetry": 0.42, "isotope": "39K", "quadrupole_coupling_size_MHz": 2.38, "highest_NQR_line_MHz": 1.22}, "K2": {"Vzz_1e21_V_per_m2": -3.08, "asymmetry": 0.92, "isotope": "39K", "quadrupole_coupling_size_MHz": 4.49, "highest_NQR_line_MHz": 2.54}, "Os": {"Vzz_1e21_V_per_m2": -12.3, "asymmetry": 0.64, "Vzz_axis": "towards a neighbouring O", "isotope": "189Os", "quadrupole_coupling_size_MHz": 256, "highest_NQR_line_MHz": 136}, "O1": {"Vzz_1e21_V_per_m2": -5.74, "asymmetry": 0.84, "isotope": "17O", "quadrupole_coupling_size_MHz": 3.55, "highest_NQR_line_MHz": 0.965}, "O2": {"Vzz_1e21_V_per_m2": -5.74, "asymmetry": 0.8, "isotope": "17O", "quadrupole_coupling_size_MHz": 3.55, "highest_NQR_line_MHz": 0.97}, "O3": {"Vzz_1e21_V_per_m2": 10.8, "asymmetry": 0.83, "isotope": "17O", "quadrupole_coupling_size_MHz": 6.7, "highest_NQR_line_MHz": 1.82}, "O4": {"Vzz_1e21_V_per_m2": -7.0, "asymmetry": 0.72, "isotope": "17O", "quadrupole_coupling_size_MHz": 4.33, "highest_NQR_line_MHz": 1.2}, "H": {"Vzz_1e21_V_per_m2": 3.82, "asymmetry": 0.05, "isotope": "2H", "quadrupole_coupling_size_MHz": 0.264, "highest_NQR_line_MHz": 0.202}}}, "structure": {"cell": {"a": 6.399, "b": 9.439, "c": 6.49, "beta": 117.56}, "sites": [["K", "2e", -0.0013, 0.25, 0.065], ["K", "4f", 0.2427, 0.5721, 0.5215], ["Os", "2e", 0.3943, 0.25, 0.8088], ["O", "2e", 0.1472, 0.25, 0.5255], ["O", "2e", 0.5221, 0.25, 0.116], ["O", "4f", 0.1802, 0.0843, 0.8448], ["O", "4f", 0.4279, 0.6121, 0.228], ["H", "4f", 0.2823, 0.0308, 0.9831]], "relaxed_in": "r²SCAN", "starting_structure": "a guess, made by putting other elements into another crystal's structure, and relaxing or resizing it with learned potentials"}, "ground_state": {"method": "r²SCAN", "program": "dft", "energy_above_hull_meV_per_atom": 0, "magnetic_order": "ferromagnetic", "kind_of_order_is_decided_in_this_method": false}, "notes_on_the_results": {"notes": ["By Löwdin's projections in the DFT code, Os's d orbitals hold 5.49 electrons, and dxy + dx²−y² − (dxz + dyz)/2 − dz² is +0.38, with z along the axis of Vzz. These counts move charge from anions to cations, so they compare only between sites with like neighbours, and to about 0.03 electron. A positive imbalance makes Vzz more positive, but uneven p orbitals, which aren't counted, often outweigh it.", "Where the asymmetry is near 1, Vzz's sign and axis say little.", "The remaining notes are on the crystal's structure and ground state.", "The magnetic order is undecided, since the lowest states are too close to rank with confidence.", "The gap depends on the order: in r²SCAN and on the same k-points, another state, with opposed spins and no net moment, has a gap that is 0.07 eV wider.", "Without a U, the gap in r²SCAN of a compound with moments on an open d shell can be several times too narrow."]}, "run_times": {"this_property": ["r²SCAN single point with electric field gradients (24 atoms, 120 k-points, spin-polarised): 4.3 min on 4 vCPUs (Intel Xeon).", "r²SCAN single point (24 atoms, 120 k-points, spin-polarised): 54 s on 16 vCPUs (Intel Xeon).", "Together these used 31 vCPU-minutes."]}}